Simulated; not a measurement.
{"title": "Selective deposition: Ru(acac)₂(CO)₂ [bis(acetylacetonato)dicarbonylruthenium] on a layer of the inhibitor SiMe₃(NMe₂) [(dimethylamino)trimethylsilane] on methylated amorphous SiO₂ (a model of SiOCH), with 2.8 Si–CH₃ and 1.4 OH per nm²", "layer": {"each_molecule_binds_by": "SiMe₃(NMe₂) + H* → SiC₃H₉* + C₂H₇N", "molecules_in_the_full_cell": 1, "molecules_per_nm2": 0.7, "note": "The layer is taken as given here, whether or not it would form and last at a process's temperature."}, "notation": "A star marks what is bound to the surface, and an inhibitor's group is written as its formula in square brackets.", "series": [{"series": "Selective deposition: Ru(acac)₂(CO)₂ [bis(acetylacetonato)dicarbonylruthenium] on a layer of SiMe₃(NMe₂) [(dimethylamino)trimethylsilane] on each surface", "what_changes": "the surface"}, {"series": "Selective deposition: each precursor on a layer of SiMe₃(NMe₂) [(dimethylamino)trimethylsilane] on methylated amorphous SiO₂ (a model of SiOCH), with 2.8 Si–CH₃ and 1.4 OH per nm²", "what_changes": "the precursor"}, {"series": "Selective deposition: Ru(acac)₂(CO)₂ [bis(acetylacetonato)dicarbonylruthenium] on a layer of each inhibitor on methylated amorphous SiO₂ (a model of SiOCH), with 2.8 Si–CH₃ and 1.4 OH per nm²", "what_changes": "the inhibitor"}], "method": {"slab": "The slab was cut from a glass that the learned potential PET-MAD-S 1.6 quenched from the melt, and that r²SCAN+rVV10 relaxed to zero stress. Its lower part is held, and the cut bonds there are capped with H or OH. That potential chose which silanols to condense, and CH₃ then took the place of four of the six OH that were left. One OH lies in the open, and the other is sheltered, on a Si that also bears a CH₃. r²SCAN+rVV10 relaxed that, and found none of a learned potential's annealed forms lower. Learned potentials proposed the layer's packing. For this record DFT relaxed all but the 34 held atoms of the slab's 121 (Si₃₀C₇H₂₈O₅₆), in a periodic cell of 12.05 by 12.04 Å at 91° (1.45 nm²) that is 30 Å high.", "dft": "Plane-wave PAW DFT, with a cutoff of 540 eV (around which the plane waves fade out), the Γ point alone, Gaussian smearing of 0.01 eV and a dipole correction. Each gas is one molecule in a box, at the same cutoff. Structures were converged on r²SCAN+rVV10's own forces, to 0.05 eV/Å, or at worst 0.1, unless a doubt says otherwise, by our optimiser, in which a learned potential only chooses the next point. Each energy is then a single point with a search for lower electronic states, magnetic ones included. The values in HSE06-D3(BJ), optB88-vdW, rev-vdW-DF2 and ωB97M-V are such single points on r²SCAN+rVV10's structures, and not those methods' own minima or saddles.", "search": "The structures were proposed by the potential PET-MAD (PET-MAD-S 1.6, learned from r²SCAN without spin), with D3(BJ) added. For binding, the whole precursor was dropped on the layer from up to 32 starts, and the lowest were briefly annealed with the layer. A reaction's own start counts as bound too, unless the potential's way in to it has a hump that would hinder it. A lower start behind such a hump is noted, or listed as a reaction if it binds by over 1.8 eV. Each search's energies count from the lowest, in DFT, of a few forms of the layer alone, among them any lower one that it had itself made. These reactions were searched, unless a note says otherwise: the sort that is fastest on the clean face and up to two others, at the roomiest places that the layer leaves, and the likeliest of a few sorts of attack on the inhibitor. For each, the precursor was lowered into the layer from up to 32 starts, held with its bonds half made, and annealed. The lowest structures were climbed to saddles, or scanned along those bonds. Where the top was low, the precursor was also drawn back out by stages, to look for a higher point on its way in. DFT then converged the best path's top and its products, but didn't follow the path between them. A saddle has a negative curvature in DFT along the reacting bonds, and may have soft unstable motions besides. Where none was reached, the top is a structure that springs held, without the springs' energy, which can lie above or below the true saddle. Where the way in has a top too, the values are for the one whose free energy at 500 K is estimated to be higher, and each rate takes whichever is higher by its own method and temperature. A second learned potential also annealed some of the best structures, and its structure is used where DFT found that clearly lower. A lower pose or path, or another reaction altogether, may exist.", "states": "All of these are r²SCAN+rVV10's, unless a key names another method. An atom's number is its place in the cell, and a bonded neighbour is any atom within about 1.3 times the sum of the covalent radii, which at a saddle can be a mere contact. Energies count from the surface before the step, with any arriving gas far away. A slab's gap and edges are those of the whole thin slab at its k-points, surface states and underside included, so they aren't the material's own. The dipole is the whole cell's, and is positive where its positive end is on top. The room above a site is the mean distance to the inhibitors' nearest heavy atom from points 1.5, 3 and 4.5 Å above it, each counted up to 6 Å. Positions are those of the precursor and the atoms that hold it, with the vacuum along +z.", "rates": "Rates are by transition-state theory, from each named method's energies on r²SCAN+rVV10's structures, with a value for each temperature. The spread is the range of the methods' logarithms. rev-vdW-DF2 and optB88-vdW are close kin, so their agreement shows little. Gases are ideal, with their translation, rigid rotation, symmetry number and spin. Estimated vibrations come from a rule of ours, which turns a gas's rigid motions into soft vibrations and is fitted to calculated ones, so their prefactors are only typical ones. On 919 calculated states, most of them outside that fit, it misses the free energy's thermal part by 12% on average (about 13-fold in a rate at 280 °C), and by far more with bulky ligands, so it's shifted to match a like calculated state where there is one. For a bulky precursor that is bonded or reacting on an insulator's layer, that shift instead comes from fits of ours to how tightly its structure is held, made on about 4,000 calculated states. With each face left out in turn, they miss those states' thermal part by 5% on average (about threefold in a rate at 250 °C). They're less sure in the most crowded states, and at a top that is no saddle. Every site is taken to cover 0.2 nm², to match the calculated one, to ignore its neighbours and to trap each molecule that strikes it while it's empty. Desorption follows from that by detailed balance. “At once” marks a constant over kT/h, about 10¹³ s⁻¹, where this theory fails and no spread is given. A reaction's rate is how fast an unreacted site is converted for good, if that were its only reaction. A product can fall back until its by-product leaves, or until a further step uses it up, which is assumed to take a second. Only the time that a site spends unreacted is counted, so a rate can exceed that step's. The rate includes the wait for a molecule, so it can't exceed the collisions, and methods that all reach that limit may still differ on the barrier. Tunnelling, other conformers and a weakly bound molecule's free gliding are left out, so the spread isn't the whole error. These are single steps on an ideal face, and not rates of growth."}, "known_errors": ["This method's transition states missed our check against measurements: r²SCAN+rVV10 put 18 of 19, mostly of small molecules on silicon and metals, lower against the gas than experiments do, and was off by 0.38 eV on average (76% of their mean size, or 3.7 decades in a rate at 250 °C), and rev-vdW-DF2 by 0.30 eV (59%). A second check judged r²SCAN+rVV10's mean errors by pass marks that we fixed beforehand. Its measurements are mostly of small molecules, and its desorptions mostly of weakly bound ones, near 200 K. The 55 free-energy barriers to desorption from metals were 22% off, mostly too high, which passes, but is no better than guessing one value for all (rev-vdW-DF2 was 30% off, mostly too low, and misses). Without Au and Ag r²SCAN+rVV10's error is 32%, which would miss. The 31 on bare oxides and graphite were 18% off, which passes (rev-vdW-DF2 was 29% off, and misses). The 20 prefactors of desorption were 1.5 decades off, mostly too high, which only just passes, but is no better than guessing one value for all. The 16 free-energy barriers to a first reaction on metals were 26% off, mostly too low, which misses (rev-vdW-DF2 was 26% off, mostly too low, and misses). The 14 free-energy barriers to a layer's decomposition on metals were 51% off, mostly too high, which misses, and is no better than guessing one value for all (rev-vdW-DF2 was 50% off, and misses). The worst was four times too high, in a perfect layer that left its fragments no free site, and 3 more layers gave no value. The 10 chances that a precursor reacts at a collision were 4.2 decades off, too high in 8, which misses, and is no better than guessing one value for all (rev-vdW-DF2 was 4.0 decades off, too high in 8, and misses). About half of those references are our estimates from the dose that saturates a face, whereas the calculation is for its best site. The 12 chances that H₂ or CH₄ reacts at a collision with a metal were 1.6 decades off, too high in 12, which passes (rev-vdW-DF2 was 1.0 decades off, too high in 10, and passes). The 43 full layers' densities were 27% off, which misses. On metals the outcome was right for 42 of 43 molecules that react on heating, and 18 of 27 that leave whole, which misses. Another 5 of its slowest cases hadn't ended. No rate was checked for a precursor of Mo, Ru or Hf, on a native oxide, or for any precursor on a layer.", "The layer is one packing in a small periodic cell, on an ideal slab, and a missing molecule repeats in every cell. A real layer has a range of gaps, and boundaries and dirt, and can spread aside to make room. A co-reactant can also change it, as by hydrolysing a silane's remaining ligands. So these numbers don't say whether a real film grows. No barrier in a layer has been checked against a measurement.", "Forty cases on layers were searched again, from another seed and with twice the effort. In r²SCAN+rVV10, 76 bound states moved by 0.06 eV on average (5% of the binding), and three were lower by 0.2 to 0.9 eV. 126 reactions' tops moved by 0.15 eV (13% of their mean distance from the gas's level): 12 were lower by 0.2 to 1.3 eV, and 14 higher by 0.2 to 1.0. So the fastest rate at 250 °C moved over a hundredfold on 17 of 75 faces. Both searches share their potentials and their rules for sites, and can miss the same path.", "Outside the rates, energies are electronic ones, extrapolated to no smearing, with no zero-point, thermal or entropy terms and no spin–orbit coupling. They hold for this slab and coverage, and the slab's size wasn't varied for this case.", "These are calculated steps on ideal slabs, and no forecast of whether or where a film grows, even where the methods agree. A rule that we built on such steps called 22 of 50 published cases of selective deposition rightly (44%), where always saying “no selectivity” gets 25.", "The SiOCH slab may not be in its lowest form. "], "doubts": ["This is one patch of 1.5 nm² of one glass, whose sites differ from each other and from other patches'. It has strained small rings, and hollows about 5 Å deep. Its methyls are all on top, where a real low-k film also has them inside, and often pores."], "on_the_full_layer": {"doubts": ["Some of these results are doubtful; see the notes after them."], "the_layer_alone": {"room_above_the_roomiest_site_Å": 6.0, "gap_eV": {"r²SCAN+rVV10": 5.81, "HSE06-D3(BJ)": 6.68}, "band_edges_from_the_vacuum_eV": {"r²SCAN+rVV10": {"highest_filled": -7.05, "lowest_empty": -1.24}, "HSE06-D3(BJ)": {"highest_filled": -7.72, "lowest_empty": -1.04}}, "dipole_e_Å": 0.0}, "binding": {"value": {"quantity": "adsorption energy of the whole precursor, which is negative where it binds", "eV": {"r²SCAN+rVV10": -0.96, "HSE06-D3(BJ)": -1.09, "optB88-vdW": -1.3, "rev-vdW-DF2": -0.9, "ωB97M-V": -1.05}, "agreement": "The slab's 5 methods with dispersion agree on the sign, and span 0.40 eV, or 42% of r²SCAN+rVV10's value."}, "held_by": "no bond or hydrogen bond, going by distances", "shortest_distances_Å": {"its O to an inhibitor's H": 2.53}, "height_of_its_Ru_above_the_undisturbed_layer's_highest_heavy_atom_Å": 0.9, "bader_charge_of_the_bound_molecule_e": 0.01}, "reactions": [{"sort": "exchange of its acac with the face's O–H", "equation": "O–H* + Ru(acac)₂(CO)₂ → O–Ru(acac)(CO)₂* + Hacac"}, {"sort": "loss of its CO to the gas", "equation": "Ru(acac)₂(CO)₂ → Ru(acac)₂(CO)* + CO", "outcome": "DFT converged a saddle, which in the learned potential leads from the whole precursor to the products. On the way in between the inhibitors, the potential found no hump that lay above both its own top of the reaction and a level 1.1 eV under the gas.", "values": [{"quantity": "energy of the saddle, from the layer and the gas apart", "eV": {"r²SCAN+rVV10": 1.29, "HSE06-D3(BJ)": 0.91, "optB88-vdW": 0.83, "rev-vdW-DF2": 1.36, "ωB97M-V": 0.69}, "agreement": "The slab's 5 methods with dispersion agree on the sign, and span 0.67 eV, or 52% of r²SCAN+rVV10's value."}, {"quantity": "barrier, from the bound precursor to the saddle", "eV": {"r²SCAN+rVV10": 2.25, "HSE06-D3(BJ)": 2.0, "optB88-vdW": 2.14, "rev-vdW-DF2": 2.27, "ωB97M-V": 1.74}, "agreement": "The slab's 5 methods with dispersion span 0.53 eV, or 24% of r²SCAN+rVV10's value."}, {"quantity": "that top less the same reaction's on the clean face, each from its own reactants apart, in its own cell and at its own best site, which needn't be the same one", "eV": {"r²SCAN+rVV10": 0.49, "HSE06-D3(BJ)": 0.41, "optB88-vdW": 0.43, "rev-vdW-DF2": 0.45, "ωB97M-V": 0.42}, "agreement": "The slab's 5 methods with dispersion agree on the sign, and span 0.08 eV, or 16% of r²SCAN+rVV10's value."}, {"quantity": "reaction energy with all the products on the surface, from the layer and the gas apart", "eV": {"r²SCAN+rVV10": 1.13, "HSE06-D3(BJ)": 0.91, "optB88-vdW": 0.69, "rev-vdW-DF2": 1.25, "ωB97M-V": 0.45}, "agreement": "The slab's 5 methods with dispersion agree on the sign, and span 0.80 eV, or 71% of r²SCAN+rVV10's value."}, {"quantity": "reaction energy with its last product in the gas, from the layer and the gas apart", "eV": {"r²SCAN+rVV10": 1.36, "HSE06-D3(BJ)": 1.17, "optB88-vdW": 1.0, "rev-vdW-DF2": 1.45, "ωB97M-V": 0.7}, "agreement": "The slab's 5 methods with dispersion agree on the sign, and span 0.75 eV, or 55% of r²SCAN+rVV10's value."}], "notes": ["HSE06-D3(BJ)'s values are less sure, since the program warned of the reaction's top, the products on the surface and the surface without what leaves (dispersion reference change)."], "states": [{"state": "the reaction's top", "energy_eV": 1.29, "lengths_Å": {"Ru122–O76": 3.74, "Ru122–C151": 3.39}, "height_of_its_Ru_above_the_undisturbed_layer's_highest_heavy_atom_Å": -0.4, "bonded_neighbours_Å": {"O76": "Si67 1.60, Si69 1.63", "Ru122": "C153 1.83, O143 1.97, O129 2.04, O139 2.04, O125 2.05", "C151": "O152 1.13"}, "bader_charges_e": {"O76": -1.68, "Ru122": 1.38, "C151": 1.21}, "gap_eV": {"r²SCAN+rVV10": 2.03, "HSE06-D3(BJ)": 3.48}, "dipole_e_Å": 0.14}, {"state": "the products on the surface", "energy_eV": 1.13, "lengths_Å": {"Ru122–O76": 2.38, "Ru122–C151": 4.4}, "height_of_its_Ru_above_the_undisturbed_layer's_highest_heavy_atom_Å": -1.1, "bonded_neighbours_Å": {"O76": "Si67 1.64, Si69 1.66, Ru122 2.38", "Ru122": "C153 1.82, O143 1.99, O139 2.03, O129 2.05, O125 2.08, O76 2.38", "C151": "O152 1.13"}, "bader_charges_e": {"O76": -1.64, "Ru122": 1.39, "C151": 1.22}, "gap_eV": {"r²SCAN+rVV10": 2.66, "HSE06-D3(BJ)": 3.82}, "dipole_e_Å": 0.11}, {"state": "the surface without what leaves", "energy_eV": 1.36, "lengths_Å": {"Ru122–O76": 2.43}, "height_of_its_Ru_above_the_undisturbed_layer's_highest_heavy_atom_Å": -1.2, "bonded_neighbours_Å": {"O76": "Si67 1.64, Si69 1.66", "Ru122": "C153 1.82, O143 1.99, O139 2.04, O129 2.04, O125 2.07"}, "bader_charges_e": {"O76": -1.65, "Ru122": 1.39}, "gap_eV": {"r²SCAN+rVV10": 2.71, "HSE06-D3(BJ)": 3.9}, "dipole_e_Å": 0.12}], "positions_Å": {"the reaction's top": "Si67 3.35 10.29 13.95; Si69 5.97 11.23 14.42; O76 4.53 10.71 14.95; Ru122 4.10 8.50 17.94; C123 8.40 8.12 18.30; C124 7.01 8.61 18.57; O125 6.12 8.20 17.75; C126 6.77 9.42 19.68; C127 5.53 9.95 20.08; C128 5.47 10.86 21.27; O129 4.40 9.75 19.52; H130 8.65 8.26 17.24; H131 8.44 7.05 18.50; H132 9.15 8.62 18.91; H133 7.62 9.68 20.29; H134 4.73 10.49 21.98; H135 6.43 10.96 21.77; H136 5.13 11.85 20.95; C137 3.80 5.21 15.17; C138 3.90 6.01 16.44; O139 3.97 7.27 16.31; C140 3.88 5.30 17.66; C141 4.01 5.82 18.94; C142 4.09 4.89 20.12; O143 4.09 7.05 19.28; H144 4.13 5.79 14.32; H145 4.37 4.28 15.24; H146 2.76 4.91 15.00; H147 3.81 4.22 17.58; H148 5.03 5.04 20.64; H149 3.29 5.12 20.82; H150 4.00 3.84 19.81; C151 5.07 11.73 17.68; O152 4.65 12.71 18.07; C153 2.29 8.71 18.05; O154 1.14 8.84 18.17"}}, {"sort": "an attack across the Si–O bond that anchors the inhibitor", "equation": "O–[C₃H₉Si]* + Ru(acac)₂(CO)₂ → O–Ru(acac)(CO)₂* + [C₃H₉Si]acac"}], "rates": {"celsius": [150, 250, 350], "gas_pressure_Pa": 10, "log10_collisions_with_a_site_per_second": [4.1, 4.1, 4.0], "the_whole_molecule": {"vibrations": "estimated", "entropy_of_adsorption_J_per_mol_K_at_250_C_and_1_bar": -208, "desorption": {"log10_prefactor_per_second_at_250_C": 18.7, "arrhenius_activation_energy_eV_at_250_C": {"r²SCAN+rVV10": 0.84, "rev-vdW-DF2": 0.79, "optB88-vdW": 1.19, "HSE06-D3(BJ)": 0.97, "ωB97M-V": 0.93}, "log10_rate_constant_per_second": {"r²SCAN+rVV10": [8.6, 10.6, 11.9], "rev-vdW-DF2": [9.3, 11.1, 12.3], "optB88-vdW": [4.5, 7.2, 9.1], "HSE06-D3(BJ)": [7.1, 9.3, 10.8], "ωB97M-V": [7.6, 9.7, 11.1], "spread": [4.8, 3.9, 3.2]}}, "log10_share_of_sites_taken_if_it_did_not_react": {"r²SCAN+rVV10": [-4.5, -6.5, -7.8], "rev-vdW-DF2": [-5.1, -7.0, -8.2], "optB88-vdW": [-0.5, -3.2, -5.0], "HSE06-D3(BJ)": [-3.0, -5.3, -6.8], "ωB97M-V": [-3.4, -5.6, -7.1], "spread": [4.6, 3.8, 3.2]}}, "reactions": [{"equation": "O–H* + Ru(acac)₂(CO)₂ → O–Ru(acac)(CO)₂* + Hacac"}, {"equation": "Ru(acac)₂(CO)₂ → Ru(acac)₂(CO)* + CO", "vibrations": "estimated", "over_its_transition_state_from_the_bound_molecule": {"log10_prefactor_per_second_at_250_C": 12.2, "arrhenius_activation_energy_eV_at_250_C": {"r²SCAN+rVV10": 2.2, "rev-vdW-DF2": 2.23, "optB88-vdW": 2.1, "HSE06-D3(BJ)": 1.96, "ωB97M-V": 1.7}, "log10_rate_constant_per_second": {"r²SCAN+rVV10": [-14.0, -9.0, -5.6], "rev-vdW-DF2": [-14.3, -9.2, -5.8], "optB88-vdW": [-12.8, -8.0, -4.7], "HSE06-D3(BJ)": [-11.1, -6.7, -3.6], "ωB97M-V": [-8.0, -4.1, -1.5], "spread": [6.3, 5.1, 4.3]}}, "log10_reverse_rate_constant_per_second": {"r²SCAN+rVV10": [11.7, 12.0, 12.2], "rev-vdW-DF2": [12.2, 12.4, 12.6], "optB88-vdW": [11.9, 12.2, 12.4], "HSE06-D3(BJ)": ["at once", "at once", "at once"], "ωB97M-V": [10.7, 11.2, 11.6]}, "desorption_of_its_by_product": {"log10_rate_constant_per_second": {"r²SCAN+rVV10": ["at once", "at once", "at once"], "rev-vdW-DF2": ["at once", "at once", "at once"], "optB88-vdW": [12.2, 12.7, 13.0], "HSE06-D3(BJ)": [12.7, "at once", "at once"], "ωB97M-V": [12.7, "at once", "at once"]}}, "log10_chance_that_a_colliding_molecule_reacts_before_it_leaves": {"r²SCAN+rVV10": [-22.7, -19.6, -17.5], "rev-vdW-DF2": [-23.6, -20.3, -18.1], "optB88-vdW": [-17.5, -15.4, -13.9], "HSE06-D3(BJ)": [-19.3, -16.8, -15.0], "ωB97M-V": [-15.5, -13.8, -12.6], "spread": [8.1, 6.5, 5.5]}, "log10_rate_per_site_per_second_if_it_were_the_only_reaction": {"r²SCAN+rVV10": [-18.6, -15.6, -13.5], "rev-vdW-DF2": [-19.5, -16.3, -14.1], "optB88-vdW": [-13.5, -11.3, -9.9], "HSE06-D3(BJ)": [-15.2, -12.7, -11.0], "ωB97M-V": [-11.4, -9.8, -8.6], "spread": [8.1, 6.5, 5.5]}}, {"equation": "O–[C₃H₉Si]* + Ru(acac)₂(CO)₂ → O–Ru(acac)(CO)₂* + [C₃H₉Si]acac, where the inhibitor's group is in square brackets", "vibrations": "estimated", "over_its_transition_state_from_the_bound_molecule": {"log10_prefactor_per_second_at_250_C": 10.7, "log10_rate_constant_per_second": {"r²SCAN+rVV10": [-29.0, -21.4, -16.2], "rev-vdW-DF2": [-30.5, -22.6, -17.3], "optB88-vdW": [-30.1, -22.3, -17.0], "HSE06-D3(BJ)": [-32.6, -24.3, -18.7], "ωB97M-V": [-26.9, -19.7, -14.8], "spread": [5.7, 4.6, 3.9]}}, "log10_rate_per_site_per_second_if_it_were_the_only_reaction": {"r²SCAN+rVV10": [-33.5, -27.9, -24.1], "rev-vdW-DF2": [-35.6, -29.6, -25.5], "optB88-vdW": [-30.7, -25.5, -22.1], "HSE06-D3(BJ)": [-35.5, -29.6, -25.5], "ωB97M-V": [-30.3, -25.3, -21.9], "spread": [5.3, 4.3, 3.6]}}]}, "notes_on_the_results": {"doubts": ["D3's coefficients for Ru switch near these structures, by a step of about 0.11 eV for each such atom, so HSE06-D3(BJ)'s values are less sure."]}}, "run_times": ["annealing of the layer with the learned potential PET-MAD and D3(BJ) (121 atoms): 353 s on 16 vCPUs (AMD EPYC).", "search for the precursor's poses on the layer with the learned potential PET-MAD and D3(BJ) (154 atoms): 889 s on 16 vCPUs (AMD EPYC).", "search for the precursor's reaction in the layer with the learned potential PET-MAD and D3(BJ), 3 runs (154 atoms): 3,108 to 3,545 s each on 16 vCPUs (AMD EPYC).", "r²SCAN+rVV10 relaxation of a molecule in the DFT code, with the learned potential PET-MAD choosing the steps (33 atoms): 293 s on 16 vCPUs (AMD EPYC).", "r²SCAN+rVV10 single point of a molecule in the DFT code, with a search for lower electronic states (33 atoms): 55 s on 16 vCPUs (AMD EPYC).", "r²SCAN+rVV10 relaxation, with the learned potential PET-MAD choosing the steps, 14 runs (121 to 154 atoms): 27 to 281 s each on 16 vCPUs (AMD EPYC, Intel Xeon).", "anneals by molecular dynamics, and relaxations with a learned potential, and not DFT, 4 runs (154 atoms): 71 to 177 s each on one shared H100.", "r²SCAN+rVV10 single point, with a search for lower electronic states, 12 runs (121 to 154 atoms): 78 to 741 s each on 16 vCPUs (AMD EPYC, Intel Xeon).", "r²SCAN+rVV10 search for a saddle in the DFT code, with the learned potential PET-MAD choosing the steps, 5 runs (154 atoms): 244 to 397 s each on 16 vCPUs (AMD EPYC, Intel Xeon).", "r²SCAN+rVV10 held relaxation, with the learned potential PET-MAD choosing the steps (154 atoms): 122 s on 16 vCPUs (AMD EPYC).", "r²SCAN+rVV10 relaxation of a molecule in the DFT code, with the learned potential PET-MAD choosing the steps, 3 runs (2 to 27 atoms): 14 to 100 s each on 8 vCPUs (AMD EPYC, Intel Xeon).", "r²SCAN+rVV10 single point of a molecule in the DFT code, with a search for lower electronic states, 3 runs (2 to 27 atoms): 18 to 75 s each on 8 vCPUs (AMD EPYC, Intel Xeon).", "search for a free molecule's chelates with the learned potential PET-MAD and D3(BJ), 2 runs (27 atoms): 46 to 60 s each on 8 vCPUs (AMD EPYC, Intel Xeon).", "rev-vdW-DF2 single point, with a search for lower electronic states (121 atoms): 50 s on 16 vCPUs (AMD EPYC).", "optB88-vdW single point, with a search for lower electronic states (121 atoms): 70 s on 16 vCPUs (AMD EPYC).", "HSE06-D3(BJ) single point, with a search for lower electronic states (121 atoms): 13 s on one H200.", "ωB97M-V single point, with a search for lower electronic states (121 atoms): 31 s on one H200.", "rev-vdW-DF2 single point of a molecule in the DFT code, with a search for lower electronic states (33 atoms): 26 s on 16 vCPUs (AMD EPYC).", "optB88-vdW single point of a molecule in the DFT code, with a search for lower electronic states (33 atoms): 89 s on 16 vCPUs (Intel Xeon).", "HSE06-D3(BJ) single point of a molecule in the DFT code, with a search for lower electronic states, 2 runs (27 to 33 atoms): 27 to 57 s each on 16 vCPUs (AMD EPYC).", "ωB97M-V single point of a molecule in the DFT code, with a search for lower electronic states, 2 runs (27 to 33 atoms): 284 to 780 s each on 16 vCPUs (Intel Xeon).", "rev-vdW-DF2 single point of a molecule in the DFT code, with a search for lower electronic states, 3 runs (2 to 27 atoms): 12 to 66 s each on 8 vCPUs (AMD EPYC, Intel Xeon).", "optB88-vdW single point of a molecule in the DFT code, with a search for lower electronic states, 3 runs (2 to 27 atoms): 10 to 55 s each on 8 vCPUs (AMD EPYC, Intel Xeon).", "HSE06-D3(BJ) single point of a molecule in the DFT code, with a search for lower electronic states, 2 runs (2 to 15 atoms): 11 to 25 s each on 8 vCPUs (AMD EPYC).", "ωB97M-V single point of a molecule in the DFT code, with a search for lower electronic states, 2 runs (2 to 15 atoms): 28 to 61 s each on 8 vCPUs (AMD EPYC).", "rev-vdW-DF2 single points on 11 structures in the DFT code, with a search for lower electronic states (154 atoms): 583 s on 16 vCPUs (AMD EPYC).", "optB88-vdW single points on 11 structures in the DFT code, with a search for lower electronic states (154 atoms): 1,501 s on 16 vCPUs (Intel Xeon).", "HSE06-D3(BJ) single points on 11 structures in the DFT code, with a search for lower electronic states (154 atoms): 3,733 s on 16 vCPUs (Intel Xeon).", "ωB97M-V single points on 11 structures in the DFT code, with a search for lower electronic states (154 atoms): 18,877 s on 16 vCPUs (Intel Xeon)."]}